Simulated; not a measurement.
{"formula": "FeMoO4", "space_group": "C2/m", "property": "Bader charges", "method": {"name": "r²SCAN+U (U = 2.5 eV on Fe and 2.7 eV on Mo), with Bader's analysis of the density", "program": "our DFT code", "known_error": "In our tests on over 100 crystals, our DFT code's and VASP's mean charges of an element differed by 0.01 e in the median, and by about 0.3 e at most, in perchlorates, where our DFT code's match a calculation with all the electrons."}, "notes": ["Sites are numbered by element in the order of the structure's list, and are given only where an element's atoms differ by 0.05 e or more.", "A Bader charge is not an oxidation state: in a salt it's usually smaller, and in an alloy it also counts how the atoms share the space.", "Our own script averages the atoms' charges, and gives any maximum of the density on a bond between two like atoms of a non-metal or metalloid to those atoms.", "The remaining notes are on the crystal's structure and ground state.", "A crystal with this formula and space group has been made, but this one began from another, predicted structure, and needn't have the same arrangement of atoms.", "In our tests on oxides, the gap in r²SCAN with a U missed measured ones by 0.5 eV on average, and was about as often too wide as too narrow.", "r²SCAN+U can choose the wrong magnetic order, or give one to a crystal that really has none."], "caution": "The crystal's structure or ground state is in some doubt; see the notes after the results.", "structure": {"cell": {"a": 9.849, "b": 9.015, "c": 7.654, "beta": 114.14}, "sites": [["Fe", "4g", 0, 0.1958, 0], ["Fe", "4i", 0.1931, 0, 0.3451], ["Mo", "4h", 0, 0.2164, 0.5], ["Mo", "4i", 0.2153, 0, 0.8591], ["O", "4i", 0.15, 0, 0.0606], ["O", "4i", 0.1528, 0, 0.586], ["O", "8j", 0.0095, 0.1493, 0.7386], ["O", "8j", 0.1517, 0.3342, 0.5711], ["O", "8j", 0.1656, 0.3486, 0.0804]], "relaxed_in": "r²SCAN+U (U = 2.5 eV on Fe and 2.7 eV on Mo)", "starting_structure": "a calculated one from the Alexandria database"}, "values": {"mean_charges_e": {"Fe": 1.58, "Mo": 2.83, "O": -1.1}, "charges_of_unlike_sites_e": {"O1": -1.23, "O2": -1.23, "O3": -1.22, "O4": -0.98, "O5": -0.98}, "mean_basin_volumes_Å3": {"Fe": 9.4, "Mo": 9.3, "O": 14.2}}, "ground_state": {"method": "r²SCAN+U", "program": "our DFT code", "energy_above_hull_meV_per_atom": 23, "magnetic_order": "antiferromagnetic"}, "notes_on_the_results": {"notes": ["The basins leave out 2% of the cell, where the density is under 0.001 electrons per bohr³.", "The remaining notes are on the crystal's structure and ground state.", "Another structure of this formula, one built by analogy with a form of MnMoO₄, in space group P2/c, lies 15 meV per atom below the crystal."]}, "run_times": {"this_property": ["Our DFT code, r²SCAN+U single point with Bader charges (48 atoms, 72 k-points, spin-polarised): 92 s on 16 vCPUs (AMD EPYC)."]}}